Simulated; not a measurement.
{"formula": "CdSiP2", "space_group": "I-42d", "property": "sound speeds, the Debye temperature, and rough estimates of the thermal conductivity", "method": {"name": "Christoffel's equation for sound, starting from the crystal as relaxed in AM05", "program": "VASP 6.6.1", "run_in": "AM05", "by_quantity": ["Debye temperature, longitudinal speed of sound, transverse speed of sound: AM05, from the elastic constants"], "in_general": "The elastic constants, from strained cells in the ground state's own method, give the speeds and the Debye temperature. Cahill's model gives the conductivity of a glass, and Slack's formula a rough one for the crystal, with no scattering calculated and the anharmonicity guessed from Poisson's ratio. In our test on 51 measured crystals, with r²SCAN's elastic constants, Slack's was typically off by a factor of 2.6, either way. The ground state's own program gives the stresses. Our own scripts fit the elastic constants to them, and apply the published formulas."}, "structure": {"cell": {"a": 5.644, "c": 10.531}, "sites": [["Cd", "4a", 0, 0, 0], ["Si", "4b", 0, 0, 0.5], ["P", "8d", 0.2928, 0.25, 0.125]], "relaxed_in": "AM05", "starting_structure": "a calculated one from the Open Quantum Materials Database"}, "values": {"longitudinal_sound_speed_of_a_polycrystal_in_km/s": 5.82, "shear_sound_speed_of_a_polycrystal_in_km/s": 3.2, "Debye_mean_of_the_sound_speeds_in_km/s": 3.54, "highest_sound_speed_in_any_direction_in_km/s": 6.19, "lowest_sound_speed_in_any_direction_in_km/s": 2.52, "acoustic_impedance_of_a_polycrystal_in_MRayl": 23.3, "Debye_temperature_from_the_elastic_constants_in_K": 382, "least_lattice_thermal_conductivity_at_300_K_by_Cahill's_model_in_W/(m_K)": 0.8, "lattice_thermal_conductivity_at_300_K_by_Slack's_formula_in_W/(m_K)": 7.3}, "notes_on_the_results": {"notes": ["Sound, from the elastic constants by VASP's AM05: in a polycrystal 5.82 km/s lengthwise and 3.20 in shear, from a bulk modulus of 80.9 GPa, a shear modulus of 41.2 GPa and a density of 4.01 g/cm³. Its acoustic impedance is 23.3 MRayl.", "The three waves' speeds in km/s are 5.52, 3.70 and 3.65 along a; 5.21, 3.70 and 3.70 along c. Over all directions they range from 2.52 to 6.19.", "Debye temperature: 382 K, from a mean speed of 3.54 km/s, which is over the single crystal's directions and weights the slowest waves most.", "Cahill's model gives 0.80 W/(m K) at 300 K for the conductivity that its lattice would have as a glass, which is roughly the least that it could have.", "Slack's formula gives 7.3 W/(m K) at 300 K, for 8 atoms in the primitive cell and a Grüneisen parameter of 1.67, which is only guessed from Poisson's ratio, 0.28. No scattering of phonons was calculated."]}, "run_times": {"this_calculation": ["The learned potential PET-OMat, finite-difference Hessian to precondition DFT's relaxation, 4 runs (8 atoms): 9 s each on 4 vCPUs (AMD EPYC), summing to 36 s.", "VASP, AM05 relaxation in a fixed cell for the elastic constants, 4 runs (8 atoms, 5×5×5 k-mesh, 3 steps): 74 s to 2.4 min each on 16 vCPUs (AMD EPYC), summing to 7.7 min.", "Together these used 2.1 vCPU-hours."]}}